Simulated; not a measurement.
{"material": "amorphous SiO₂/largely crystalline HfO₂ with an oxide layer of 75% La and 25% Sm", "family": "dipole layers between amorphous silica and largely crystalline hafnia", "design": {"dopant": "La", "codopant": "Sm", "share": 25}, "added_cations_1e14_per_cm2": {"La": 5.44, "Sm": 1.81}, "method": "Learned potentials made this structure. NEP89 quenched the two films, and PET-MAD relaxed them, and then, with every mass set to 25 u, melted the middle of the stack at 5000 K, held it at 3200 K for 4.5 ps, cooled it to 1400 K in 9 ps and then to 100 K, and relaxed it. r²SCAN in our DFT code at 500 eV (PAW, Γ point, dipole correction) then relaxed it for up to 12 steps, towards 0.12 eV/Å. Atoms tagged 0 stayed where the potentials put them, and those tagged 2 moved as one body. The undoped stacks' and crystalline oxides' values were calculated beforehand in our DFT code, with the same PAW files. A threshold shift is the vacuum step of a blank, which is the same stack with a layer of HfO₂, less this stack's. The learned potential is poor for open 4f shells, so it melted Y in place of Sm, and only the DFT relaxation tells the two apart. There Sm is trivalent, with its 4f electrons held in the core, so their levels are left out of the gap.", "check_against_measurements": "This method missed its check: for six elements, differences between mean shifts were 0.32 V off, where 0.25 was allowed and predicting no change gives 0.44. That supports a large change's direction, and not its size. The other quantities are unchecked. No measured shift was compared for Sm.", "limits": "There is no silicon channel, gate metal or fixed charge, and the layer was put at the interface by hand. The potentials have no explicit long-range electrostatics. PET-MAD's energies favour large dipoles more than r²SCAN's do, so it probably exaggerates differences between layers. The slab's free faces can set its gap. The melt's height is fixed by an assumed volume for each oxide, which the added thickness mostly repeats.", "note": "This is one small glass. Its step scatters from glass to glass by 0.6 to 1.2 V, depending on the layer, so only the mean of many is a prediction. A state's shares are as our DFT code divides it among the atoms, and another division would give other shares.", "caution": "Some of these results are doubtful; see the notes after them.", "zero_of_the_shifts": "The blank only adds HfO₂ to HfO₂, which should shift nothing, yet its vacuum step lies 0.26 ± 0.05 V from that of the stack with no layer, for an unknown cause. So the zero of these shifts is unsure by about that much, and those from the blank were mostly more negative than the measured ones.", "threshold_shift_of_all_cells_V": {"mean": -0.629, "standard_error": 0.072, "cells": 127, "mean_from_the_stack_with_no_layer": -0.373}, "r2SCAN": {"vacuum_step_hafnia_less_silica_eV": -1.272, "slab_gap_eV": 4.36, "highest_filled_state_shares": {"O": 0.88, "Si": 0.01, "Hf": 0.01, "Sm": 0.0, "La": 0.09}, "lowest_empty_state_shares": {"O": 0.44, "Si": 0.0, "Hf": 0.54, "Sm": 0.0, "La": 0.02}, "threshold_shift_V": -0.408, "largest_force_left_eV_per_angstrom": 0.261, "dopants": {"La": {"effective_coordination_number": 5.29, "oxygen_bond_angstrom": 2.443, "share_of_its_oxygens_on_Si": 0.78, "share_of_its_oxygens_on_Hf": 0.41}, "Sm": {"effective_coordination_number": 6.41, "oxygen_bond_angstrom": 2.374, "share_of_its_oxygens_on_Si": 0.43, "share_of_its_oxygens_on_Hf": 0.79}}, "Si_O_Si_bridges": 38, "oxygens_on_one_Si": 20, "O_O_bonds": 0}, "structure_from_the_learned_potentials": {"cell_angstrom": [10.5, 10.5, 29.0], "elements": "O O Si O O Si O Si Si O O O Si O O O O O O O O O O Si O O O O O Si Si O Si Si O O O O Si O O O O Si Si O Si Si Si O O Si Si O Si O O O Si O O O Si O Si O O Si O O O Si O O Hf O O O Hf O Hf O O O O O O Hf O O Hf O O O O O Hf O Hf O Hf O Hf O Hf Hf O Hf Hf Hf O Hf O O Hf O O Hf O Hf O Hf O O O O O O O O Hf Hf O Hf O O O O Hf O Hf O O O Sm La O O O La O O O La O La O O O La O O Sm La", "tags": "10111001000001111011110001100110010111100010001010000010110100100001101012122121121112211211112112221122221222212121212211221221111211122221121211111111111111111111", "positions_angstrom": [[6.584, 6.868, 10.892], [4.267, 9.809, 8.608], [2.31, 2.755, 10.387], [5.298, 5.834, 14.018], [3.939, 9.601, 12.297], [1.011, 0.326, 6.561], [6.202, 9.382, 6.688], [8.447, 10.07, 12.566], [4.406, 6.244, 7.03], [1.91, 1.123, 5.46], [3.037, 5.492, 7.42], [6.726, 3.792, 5.0], [10.164, 8.204, 6.448], [1.099, 6.561, 9.893], [9.544, 0.581, 11.835], [3.486, 3.145, 11.435], [8.686, 3.06, 11.332], [7.624, 4.59, 7.418], [2.269, 9.427, 10.202], [10.184, 6.948, 16.15], [2.906, 8.304, 14.767], [2.856, 1.37, 9.724], [8.337, 10.475, 7.678], [10.288, 6.881, 8.99], [7.386, 8.302, 8.727], [2.018, 3.852, 9.202], [7.954, 9.074, 11.364], [5.408, 3.419, 7.282], [9.9, 5.67, 7.984], [3.014, 8.696, 11.426], [4.842, 4.46, 14.809], [10.489, 1.35, 7.266], [3.357, 1.663, 5.986], [1.898, 6.605, 11.289], [8.288, 2.269, 6.347], [2.137, 5.31, 12.119], [3.488, 7.177, 10.922], [7.998, 8.36, 16.72], [7.712, 7.849, 10.292], [9.252, 4.658, 5.496], [2.946, 2.609, 7.267], [0.332, 9.541, 5.835], [5.268, 3.206, 13.877], [2.288, 4.052, 7.596], [7.985, 3.82, 6.028], [8.599, 2.178, 8.982], [7.589, 2.562, 10.23], [4.647, 9.438, 7.067], [2.829, 10.41, 9.076], [0.233, 6.815, 5.813], [1.908, 10.267, 7.785], [6.268, 4.406, 8.271], [8.918, 1.454, 7.585], [4.84, 5.424, 5.664], [4.248, 8.847, 15.569], [10.433, 8.205, 8.062], [1.636, 8.031, 12.163], [6.61, 3.896, 9.768], [7.622, 9.087, 7.342], [9.138, 7.073, 10.11], [4.16, 0.255, 6.214], [5.475, 5.844, 8.238], [9.907, 2.179, 11.971], [4.175, 7.852, 6.82], [10.364, 5.351, 6.452], [8.543, 8.26, 6.289], [1.026, 4.237, 6.594], [9.726, 5.482, 15.484], [8.181, 5.534, 15.009], [4.233, 2.712, 5.07], [6.532, 1.548, 10.832], [5.255, 3.833, 5.685], [8.158, 7.94, 19.588], [6.819, 0.742, 23.94], [7.131, 2.48, 19.846], [6.822, 4.241, 23.949], [1.568, 0.74, 23.94], [8.204, 0.492, 19.501], [2.864, 9.482, 23.571], [9.135, 0.579, 16.404], [7.227, 6.004, 19.872], [9.59, 2.489, 22.18], [5.787, 0.83, 20.318], [0.42, 0.744, 20.302], [5.968, 2.719, 18.236], [9.261, 7.741, 23.992], [6.868, 5.988, 21.988], [4.508, 4.229, 18.656], [5.751, 4.245, 20.312], [6.864, 9.491, 21.982], [1.829, 5.968, 19.876], [0.572, 2.48, 18.345], [9.724, 4.204, 16.533], [2.837, 0.453, 19.41], [6.868, 2.498, 21.986], [0.588, 6.013, 18.298], [9.787, 4.26, 18.626], [1.616, 5.986, 21.988], [2.866, 2.485, 23.574], [6.82, 7.743, 23.941], [4.551, 7.59, 18.681], [0.511, 4.3, 20.295], [8.116, 9.488, 23.566], [4.336, 9.484, 22.18], [0.202, 0.739, 22.466], [8.117, 2.487, 23.57], [5.867, 6.039, 18.366], [8.116, 5.988, 23.573], [2.865, 5.983, 23.575], [0.201, 7.738, 22.467], [4.01, 7.735, 23.998], [1.486, 9.475, 19.89], [4.014, 4.234, 24.0], [8.288, 4.243, 20.118], [5.45, 7.736, 22.47], [6.466, 0.88, 16.164], [4.339, 5.986, 22.187], [9.777, 0.881, 18.276], [1.568, 7.735, 23.943], [0.205, 4.239, 22.47], [0.449, 7.671, 20.361], [6.875, 9.526, 19.913], [9.261, 0.736, 23.991], [9.588, 9.49, 22.174], [5.528, 9.354, 18.429], [4.009, 0.73, 23.993], [1.619, 2.495, 21.987], [2.482, 1.163, 13.622], [9.201, 9.431, 13.884], [8.54, 2.604, 18.258], [9.513, 7.631, 17.992], [5.455, 4.238, 22.474], [3.266, 5.868, 18.261], [2.01, 2.368, 19.746], [3.349, 2.67, 18.149], [4.341, 2.488, 22.186], [1.614, 9.486, 21.984], [9.264, 4.237, 23.994], [5.45, 0.736, 22.468], [2.879, 7.94, 19.688], [7.654, 9.966, 15.424], [1.572, 4.238, 23.948], [5.722, 7.661, 20.391], [9.589, 5.988, 22.184], [6.554, 6.689, 15.916], [4.999, 1.208, 12.572], [3.769, 10.228, 16.226], [7.213, 0.28, 13.396], [5.813, 8.79, 15.026], [7.551, 2.904, 16.112], [0.866, 2.494, 11.187], [3.036, 4.192, 20.117], [0.157, 9.421, 18.266], [1.797, 3.446, 13.553], [0.548, 5.243, 14.579], [5.107, 5.451, 11.678], [10.151, 2.525, 13.505], [3.254, 4.531, 15.147], [4.376, 7.561, 16.635], [2.116, 6.358, 16.073], [5.652, 4.508, 16.231], [8.483, 5.856, 18.206], [4.635, 0.856, 17.862], [1.359, 9.947, 13.97]]}, "structure_after_r2SCAN": {"cell_angstrom": [10.5, 10.5, 29.0], "elements": "O O Si O O Si O Si Si O O O Si O O O O O O O O O O Si O O O O O Si Si O Si Si O O O O Si O O O O Si Si O Si Si Si O O Si Si O Si O O O Si O O O Si O Si O O Si O O O Si O O Hf O O O Hf O Hf O O O O O O Hf O O Hf O O O O O Hf O Hf O Hf O Hf O Hf Hf O Hf Hf Hf O Hf O O Hf O O Hf O Hf O Hf O O O O O O O O Hf Hf O Hf O O O O Hf O Hf O O O Sm La O O O La O O O La O La O O O La O O Sm La", "tags": "10111001000001111011110001100110010111100010001010000010110100100001101012122121121112211211112112221122221222212121212211221221111211122221121211111111111111111111", "positions_angstrom": [[6.639, 6.908, 10.906], [4.267, 9.809, 8.608], [2.375, 2.756, 10.356], [5.455, 5.89, 13.859], [4.266, 9.572, 12.017], [1.011, 0.326, 6.561], [6.202, 9.382, 6.688], [8.642, 10.161, 12.276], [4.406, 6.244, 7.03], [1.91, 1.123, 5.46], [3.037, 5.492, 7.42], [6.726, 3.792, 5.0], [10.164, 8.204, 6.448], [1.117, 6.544, 9.869], [9.689, 0.705, 11.558], [3.551, 2.96, 11.449], [8.683, 3.148, 11.286], [7.624, 4.59, 7.418], [2.257, 9.51, 10.255], [10.81, 7.094, 15.672], [3.382, 8.422, 14.402], [2.822, 1.4, 9.618], [8.337, 10.475, 7.678], [10.288, 6.881, 8.99], [7.386, 8.302, 8.727], [2.101, 3.889, 9.21], [8.01, 9.19, 11.166], [5.408, 3.419, 7.282], [9.9, 5.67, 7.984], [3.178, 8.706, 11.31], [5.225, 4.407, 14.541], [10.489, 1.35, 7.266], [3.357, 1.663, 5.986], [2.118, 6.591, 11.128], [8.288, 2.269, 6.347], [2.622, 5.269, 11.819], [3.605, 7.262, 10.598], [8.643, 8.428, 16.42], [7.741, 7.861, 10.259], [9.252, 4.658, 5.496], [2.946, 2.609, 7.267], [0.332, 9.541, 5.835], [5.707, 3.296, 13.482], [2.288, 4.052, 7.596], [7.985, 3.82, 6.028], [8.599, 2.178, 8.982], [7.597, 2.579, 10.208], [4.647, 9.438, 7.067], [2.825, 10.412, 9.071], [0.233, 6.815, 5.813], [1.908, 10.267, 7.785], [6.268, 4.406, 8.271], [8.918, 1.454, 7.585], [4.84, 5.424, 5.664], [4.821, 8.951, 15.016], [10.433, 8.205, 8.062], [1.908, 7.933, 12.129], [6.597, 3.894, 9.762], [7.622, 9.087, 7.342], [9.154, 7.064, 10.112], [4.16, 0.255, 6.214], [5.475, 5.844, 8.238], [9.95, 2.287, 11.852], [4.175, 7.852, 6.82], [10.364, 5.351, 6.452], [8.543, 8.26, 6.289], [1.026, 4.237, 6.594], [10.339, 5.66, 14.964], [8.775, 5.559, 14.557], [4.233, 2.712, 5.07], [6.58, 1.508, 10.749], [5.255, 3.833, 5.685], [8.879, 7.918, 19.154], [7.546, 0.766, 23.359], [7.887, 2.452, 19.251], [7.549, 4.266, 23.369], [2.295, 0.764, 23.359], [8.923, 0.496, 18.876], [3.591, 9.507, 22.99], [10.022, 0.486, 15.745], [7.922, 5.981, 19.319], [10.316, 2.514, 21.6], [6.536, 0.824, 19.761], [1.103, 0.772, 19.713], [6.646, 2.764, 17.795], [9.988, 7.766, 23.411], [7.594, 6.013, 21.407], [5.239, 4.264, 18.083], [6.468, 4.357, 19.756], [7.591, 9.516, 21.402], [2.551, 5.964, 19.304], [1.286, 2.486, 17.728], [10.523, 4.305, 15.919], [3.524, 0.483, 18.85], [7.595, 2.523, 21.405], [1.301, 6.024, 17.73], [10.488, 4.252, 18.02], [2.343, 6.01, 21.407], [3.593, 2.51, 22.993], [7.547, 7.767, 23.36], [5.209, 7.636, 18.204], [1.226, 4.282, 19.696], [8.842, 9.513, 22.985], [5.063, 9.509, 21.6], [0.929, 0.764, 21.885], [8.844, 2.512, 22.989], [6.56, 6.13, 17.802], [8.843, 6.013, 22.992], [3.592, 6.008, 22.994], [0.928, 7.763, 21.886], [4.736, 7.76, 23.417], [2.197, 9.523, 19.318], [4.741, 4.258, 23.419], [9.013, 4.206, 19.523], [6.177, 7.76, 21.889], [7.307, 0.971, 15.894], [5.066, 6.011, 21.606], [10.502, 0.902, 17.666], [2.295, 7.76, 23.362], [0.932, 4.264, 21.89], [1.082, 7.708, 19.721], [7.596, 9.526, 19.333], [9.988, 0.761, 23.41], [10.314, 9.514, 21.594], [6.222, 9.361, 17.891], [4.736, 0.755, 23.412], [2.346, 2.52, 21.406], [2.407, 1.084, 13.542], [9.476, 9.373, 13.459], [9.257, 2.606, 17.568], [10.268, 7.642, 17.639], [6.182, 4.263, 21.893], [3.972, 5.917, 17.727], [2.702, 2.429, 19.169], [4.014, 2.74, 17.607], [5.068, 2.513, 21.606], [2.341, 9.511, 21.403], [9.991, 4.261, 23.413], [6.177, 0.761, 21.887], [3.552, 7.952, 19.23], [8.225, 9.932, 15.11], [2.298, 4.263, 23.368], [6.436, 7.693, 19.843], [10.316, 6.013, 21.603], [7.115, 6.691, 15.508], [5.167, 1.133, 12.535], [4.6, 10.497, 15.374], [7.58, 0.459, 13.226], [6.417, 8.756, 14.562], [8.423, 2.913, 15.257], [0.914, 2.656, 11.161], [3.749, 4.232, 19.575], [0.94, 9.457, 17.643], [1.976, 3.385, 13.445], [1.053, 5.529, 13.912], [5.136, 5.425, 11.519], [10.101, 2.621, 13.418], [3.64, 4.317, 14.914], [4.85, 7.806, 16.224], [2.776, 6.427, 15.556], [6.141, 4.439, 15.883], [9.2, 5.872, 17.677], [5.36, 0.924, 17.291], [1.367, 9.86, 14.064]]}, "notes_on_the_results": {"known_limit": "Where our DFT code holds a lanthanide's 4f shell in the core, it uses pslibrary's PAW files with an added f projector. That projector was set by agreement with VASP, so a repeat in VASP isn't wholly independent. "}, "run_times": ["melt and quench of 2 cells with the learned potential PET-MAD, 64 runs (164 atoms): 2,258 to 6,462 s each on 4 vCPUs (AMD EPYC, Intel Xeon).", "r²SCAN relaxation in our DFT code, 128 runs (164 atoms): 135 to 974 s each on 16 vCPUs (AMD EPYC, Intel Xeon).", "HSE06 single point in our DFT code, 4 runs (164 atoms): 419 to 680 s each on 16 vCPUs (AMD EPYC, Intel Xeon)."]}